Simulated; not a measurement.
{"formula": "Co2GaGe", "space_group": "P4/mmm", "property": "magnetic ordering temperature, exchange couplings and magnons", "method": {"name": "r²SCAN linear response, with a classical Monte Carlo", "program": "The DFT code and UppASD 6.0.2"}, "notes": ["The spins are turned slightly, with all the electrons free to relax, and the energy is mapped on E = −Σ J e·e over pairs of unit vectors, so a positive J favours parallel spins.", "The Curie–Weiss temperature is much rougher than an ordering temperature, and can have the wrong sign where couplings compete.", "A coupling's neighbours are the number of such pairs that an atom of its first site has, on average.", "The remaining notes are on the crystal's structure and ground state.", "r²SCAN puts the magnetic metals Cr, Fe and Co too low in energy beside many of their compounds, so one that has been made can seem unstable, most of all where that element is among its competing phases.", "r²SCAN can give a metal moments that are too large, or that the real one lacks, and can choose the wrong order."], "caution": "Some of these results are doubtful; see the notes after them.", "values": {"curie_temperature_K": 356, "mean_field_temperature_K": 452, "curie_weiss_temperature_K": 452, "model_keeps_the_order": true, "magnon_bandwidth_meV": 614, "spin_wave_stiffness_meV_Å2": 972, "exchange_stiffness_pJ_per_m": 12, "mean_spins_with_what_they_induce_μB": {"Co": 0.73}, "chief_couplings": [{"pair": "Co–Co", "distance_Å": 2.87, "neighbours": 6, "J_meV": 18.8}, {"pair": "Co–Co", "distance_Å": 4.05, "neighbours": 12, "J_meV": {"from": -3.8, "to": -2.8}}, {"pair": "Co–Co", "distance_Å": 4.97, "neighbours": 4, "J_meV": 1.1}, {"pair": "Co–Co", "distance_Å": 4.97, "neighbours": 4, "J_meV": 0.7}, {"pair": "Co–Co", "distance_Å": 5.73, "neighbours": 6, "J_meV": 5.7}, {"pair": "Co–Co", "distance_Å": 6.41, "neighbours": 24, "J_meV": {"from": -0.8, "to": -0.4}}, {"pair": "Co–Co", "distance_Å": 8.6, "neighbours": 4, "J_meV": 1.1}, {"pair": "Co–Co", "distance_Å": 8.6, "neighbours": 2, "J_meV": 0.7}, {"pair": "Co–Co", "distance_Å": 8.6, "neighbours": 24, "J_meV": 0.2}]}, "structure": {"cell": {"a": 4.051, "c": 2.872}, "sites": [["Co", "2e", 0, 0.5, 0.5], ["Ga", "1a", 0, 0, 0], ["Ge", "1c", 0.5, 0.5, 0]], "relaxed_in": "r²SCAN", "starting_structure": "a calculated one from the Alexandria database"}, "ground_state": {"method": "r²SCAN", "program": "dft", "energy_above_hull_meV_per_atom": 90, "magnetic_order": "ferromagnetic"}, "notes_on_the_results": {"notes": ["In this calculation it is a metal.", "All of one atom's couplings add up to: Co +117 meV. The model fades them out between 12 and 24 Å, and each sum is of the faded ones, though the chief couplings are given whole.", "In the model this order is stable against every small turn, so no spiral, canting or other order lies lower.", "Moments this small change their size as they turn, which the model leaves out, so the temperatures may be wrong by a factor of two or more. Couplings that oppose this order cancel 39% of those that favour it. The Monte Carlo's figure is sensitive to errors in that share.", "The magnons are from linear spin-wave theory without anisotropy. The higher magnons would be broadened by the electrons' spin flips. The model holds these small moments at a fixed size, so its magnons may be far off.", "The response is on a k-mesh of 1,728 points, with a smearing of 0.1 eV.", "A metal's distant couplings converge slowly. In our test on 142 metals of up to 16 atoms, by the force theorem, a k-mesh 1.5 times as fine, with the couplings faded out by 36 Å, changed the mean-field temperature by a median 1%. It changed those stiffnesses and magnon speeds that we would give as values by a median 3%, and one in ten by over 14%, and it reversed the order's stability against small turns in 9 of the metals."]}, "run_times": {"this_property": ["r²SCAN single point (4 atoms, 300 k-points, spin-polarised, light settings): 6 s on 4 vCPUs (Intel Xeon).", "r²SCAN single point with exchange couplings (4 atoms, 1,728 k-points, spin-polarised): 4.6 min on 4 vCPUs (Intel Xeon).", "UppASD, classical Heisenberg Monte Carlo temperature scan with the model's ground state and spin waves (2 spins and 2,516 couplings per cell, supercells of some thousands of spins): 9.2 min on 4 vCPUs (Intel Xeon).", "Together these used 56 vCPU-minutes."]}}